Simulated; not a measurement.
{"property": "formation energy and charge levels of a defect in a 2D semiconductor or insulator", "host": "monolayer PdS₂ (pentagonal)", "formula": "PdS2", "defect": "the atoms of CH on a site of S", "symbol": "CH_S", "series": ["Groups on a site of S, in monolayer PdS₂, with what is put in changing", "Monolayers with CH on the site of an anion, with the host changing"], "method": "Plane-wave PAW DFT in our DFT code, on a free-standing monolayer that repeats only in its plane, with no symmetry and no vibrations. r²SCAN+rVV10 made 79 rough relaxations in a cell of 48 sites at one k-point, from different sites, remade bonds, random moves and net spins, and from the lowest neutral shapes among 120 relaxations in a learned potential. The search had no starts from the learned potential PET-MAD. In 3,051 other cases its starts gave a neutral form over 0.1 eV (4% of a typical gap) below the other first starts' in 1.0%, and such a form of another defect in 2.4%. That test covered only neutral states. r²SCAN+rVV10 relaxed the lowest few at each charge in the main cell of 72 sites at Γ, and HSE06, which has no dispersion here, relaxed the lowest few of those, and each charge's shape at the next. r²SCAN+rVV10 also tried HSE06's lowest. rev-vdW-DF2 relaxed only r²SCAN+rVV10's lowest, or failing that HSE06's. Each of these three functionals has its own lattice, which is held. Forces were brought under 0.025 eV/Å. The charges from −2 to +2 were tried. The screened hybrid is a single point on HSE06's structure. It is r²SCAN with a share of exact exchange that follows the sheet's calculated screening, from 7% at short range to 100% at long range. Spin–orbit coupling is only in the values that name it, which are single points with any moment along the normal. Each listed charge's lowest state in the main cell was tested by our DFT code's search for lower electronic states. A charged cell is corrected to a lone defect by our own form of the dielectric-slab correction (after Komsa and others, Phys. Rev. X 4, 031044), with r²SCAN+rVV10's static polarisabilities and the far atoms' potentials.", "lab_check_and_known_error": "This kind missed its lab check for levels, sites and ionisation energies, and passed it for the type of doping. The levels were measured by tunnelling in Mo and W dichalcogenides on substrates, while these sheets are free, and are themselves uncertain by 0.1 to 0.35 eV. With spin–orbit shifts added, HSE06's one-electron levels missed 21 measured depths by 0.30 eV on average (14% of the gap, against a mark of 10%), mostly by being shallower, and ordered 87% of clearly different pairs rightly. Its charge transition levels missed 12 by 0.29 eV (15%), the screened hybrid's by 0.27 (14%), and both ordered only 55% rightly. HSE06 had the measured type of doping in 24 of 26 cases, and the site, shape or spin in 10 of 14, some of them measured on thicker crystals, and two hosts' ionisation energies missed by 3% on average. Before doubtful measurements were set aside those were 25 of 29, 10 of 15 and, for three hosts, 6%. No formation energy was checked against a measurement. In r²SCAN+rVV10, and mostly in Mo and W dichalcogenides, a cell about twice as large moved formation energies and levels by 0.02 eV on average (under 1% of the mean energy or gap), though a shallow carrier's can move by 0.2. In that functional VASP repeated 49 formation energies to 0.02 eV on average (0.7% of their mean size), and 99 levels to under 0.01 eV (0.3% of the gap). In 59 cases from across this kind, a search with three times the starts found an HSE06 state that was over 0.1 eV lower (4% of a typical gap) at 10 of 195 charges, by up to 0.85 eV, though at none in a Mo or W dichalcogenide.", "definitions": "A defect counts as named while its guests stay near their sites and no other atom leaves its own by most of a bond. Other defects of the same atoms, such as swaps, weren't searched in full. Charge transition levels are thermodynamic, between the lowest shapes and spins found at each charge, and include the weakly screened energy of charging a sheet in vacuum. Of the band gaps, only the screened hybrid's and G₀W₀'s have that energy too, so a level just beyond another method's edge (a negative depth) can be inside a free sheet's gap. The screened hybrid's depths can be a few tenths of an eV too large, as its gap is mostly wider than G₀W₀'s and lacks spin–orbit coupling. A substrate or a dielectric would narrow the gap, and make donors and acceptors shallower. A carrier spreads over the cell if its mean weight on the outer half of the atoms is over 60% of that on all. A charge that is only such a carrier isn't counted, and a method that doesn't hold a charge has no value for its levels. A defect that is positive at mid-gap acts as a donor, and one that is negative as an acceptor, while a neutral one may still be a deep trap. There two charges are given where a level lies within 0.1 eV, and a neutral defect's spread carrier counts as given up. The screening length is 2π times the in-plane polarisability. One-electron levels are Kohn–Sham eigenvalues above that method's valence band, aligned by the far atoms with no charge correction. They're among the ten bands on either side of the last filled one, less those that spread over the cell. Without spin or spin–orbit coupling each holds two electrons. HSE06's solid reservoirs have r²SCAN+rVV10's cells, which are scaled to its own minimum unless they hold layers, chains or molecules. In a limit that is rich in one of the host's elements, the monolayer sets the other's, and no further compound is considered. A method in which the monolayer is unstable against its elements has no such limits. Heights count from the bent sheet, and nearest atoms are in Å from the defect's middle, with z along the normal. Moments are Hirshfeld's. A small v is a vacancy.", "notes": ["HSE06 suits metals poorly, so its formation energies that rest on metallic Pd are less sure, though the levels don't rest on that. In HSE06, r²SCAN+rVV10 and rev-vdW-DF2 that metal has a cohesion of about 3.0, 4.4 and 4.0 eV an atom.", "At the charge +2, r²SCAN+rVV10 didn't hold a further hole at the defect.", "At the charge -2, r²SCAN+rVV10 didn't hold a further electron at the defect.", "In HSE06 the charge +1 is stable over less than 0.15 eV, which is within the method's error."], "host_values": {"lattice_constants_Å": {"HSE06": [5.427, 5.524], "r²SCAN+rVV10": [5.407, 5.526], "rev-vdW-DF2": [5.435, 5.551]}, "bonds_in_HSE06_Å": {"S–S": [2.08], "Pd–S": [2.31, 2.32]}, "band_gap_eV": {"HSE06": 2.19, "screened hybrid": 2.76, "r²SCAN+rVV10": 1.44, "rev-vdW-DF2": 1.3, "r²SCAN+rVV10 with spin–orbit coupling": 1.41, "G₀W₀ from r²SCAN, on HSE06's structure": 2.49}, "valence_band_from_the_vacuum_eV": {"HSE06": -6.2, "screened hybrid": -6.53, "r²SCAN+rVV10": -5.75, "rev-vdW-DF2": -5.78, "r²SCAN+rVV10 with spin–orbit coupling": -5.75}, "static_screening_length_in_r²SCAN+rVV10_Å": 24.8, "formation_energy_eV_per_formula_unit": {"HSE06": -1.29, "r²SCAN+rVV10": -0.65, "rev-vdW-DF2": -0.58}}, "formation_energy_when_neutral_eV": {"from graphite, H₂ gas and α-S": {"HSE06": 2.75, "r²SCAN+rVV10": 2.49, "rev-vdW-DF2": 2.4}, "on the two limits": "They are lower bounds, since a guest's own compounds with the host's elements may form first, which can raise them by several eV.", "S-rich, with C from graphite and H from H₂ gas": {"HSE06": 2.75, "r²SCAN+rVV10": 2.49, "rev-vdW-DF2": 2.4}, "Pd-rich, with C from graphite and H from H₂ gas": {"HSE06": 2.1, "r²SCAN+rVV10": 2.17, "rev-vdW-DF2": 2.1}}, "charge_with_the_Fermi_level_at_mid_gap": {"HSE06": "-1", "screened hybrid": "0 or -1", "r²SCAN+rVV10": "0 or -1", "rev-vdW-DF2": "0 or -1"}, "charges_stable_within_the_gap": {"HSE06": [1, 0, -1], "screened hybrid": [1, 0, -1]}, "charge_transition_levels": [{"transition": "(+1/0)", "from_the_vacuum_eV": {"HSE06": -6.09, "screened hybrid": -6.09, "r²SCAN+rVV10": -6.04, "rev-vdW-DF2": -6.13, "r²SCAN+rVV10 with spin–orbit coupling": -6.04}, "above_the_valence_band_eV": {"HSE06": 0.11, "screened hybrid": 0.44, "r²SCAN+rVV10": -0.29, "rev-vdW-DF2": -0.35, "r²SCAN+rVV10 with spin–orbit coupling": -0.3}, "below_the_conduction_band_eV": {"HSE06": 2.07, "screened hybrid": 2.32, "r²SCAN+rVV10": 1.73, "rev-vdW-DF2": 1.65, "r²SCAN+rVV10 with spin–orbit coupling": 1.71}}, {"transition": "(0/-1)", "from_the_vacuum_eV": {"HSE06": -5.23, "screened hybrid": -5.21, "r²SCAN+rVV10": -5.08, "rev-vdW-DF2": -5.15, "r²SCAN+rVV10 with spin–orbit coupling": -5.07}, "above_the_valence_band_eV": {"HSE06": 0.98, "screened hybrid": 1.31, "r²SCAN+rVV10": 0.68, "rev-vdW-DF2": 0.63, "r²SCAN+rVV10 with spin–orbit coupling": 0.67}, "below_the_conduction_band_eV": {"HSE06": 1.21, "screened hybrid": 1.44, "r²SCAN+rVV10": 0.76, "rev-vdW-DF2": 0.67, "r²SCAN+rVV10 with spin–orbit coupling": 0.74}}], "agreement_of_the_methods": "HSE06, r²SCAN+rVV10 and rev-vdW-DF2 agree on the sign of the formation energy from the elements, and span 0.35 eV, or 13% of the largest. HSE06, screened hybrid, r²SCAN+rVV10 and rev-vdW-DF2 agree on its charge at mid-gap, though a level lies close to there. From the vacuum, the 4 functionals' (+1/0) levels span 0.09 eV, or 4% of HSE06's gap. From the vacuum, the 4 functionals' (0/-1) levels span 0.15 eV, or 7% of HSE06's gap.", "states": [{"charge": 1, "method": "HSE06", "net_spin_μB": 0, "structure": "One C lies 0.38 Å inwards and 0.24 Å sideways from a site of S, with 1 H at 1.13 Å, 1 S at 1.64 Å and 2 Pd at 1.99 and 2.51 Å. One H lies 0.30 Å outwards and 0.73 Å sideways from a site of S, with 1 C at 1.13 Å and 1 Pd at 1.86 Å. The sheet bends by 0.2 Å across the cell.", "Bader_charges_e": ["C -0.40", "H +0.04"], "one_electron_levels_in_the_gap_eV": {"HSE06": ["1.11: empty, 43% on S, 31% on Pd, 19% on C, 7% on H", "1.94: empty, 50% on S, 44% on Pd", "1.97: empty, 49% on S, 44% on Pd, 6% on C"], "r²SCAN+rVV10 with spin–orbit coupling": ["0.48 (×2): empty", "1.23 (×2): empty", "1.31 (×2): empty"]}, "charge_correction_eV": 0.73, "nearest_atoms": ["C -0.44 -0.13 0.36", "H 0.44 0.13 1.03", "S -1.38 1.17 0.01", "Pd 1.91 0.68 0.03", "Pd -0.87 -2.03 0.02", "S 1.43 2.83 0.80", "S 1.30 -2.64 0.62", "S 2.43 -1.47 -0.69", "S -3.03 -1.52 -0.66", "Pd -3.59 0.61 0.02", "Pd -0.77 3.37 0.29"]}, {"charge": 0, "method": "HSE06", "net_spin_μB": 1, "structure": "One C lies 0.32 Å inwards and 0.10 Å sideways from a site of S, with 1 H at 1.10 Å, 1 S at 1.73 Å and 2 Pd at 2.05 and 2.25 Å. One H lies 0.72 Å outwards and 0.30 Å sideways from a site of S, with 1 C at 1.10 Å.", "largest_moments_μB": ["C 0.24", "S 0.19", "Pd 0.11", "S 0.06", "Pd 0.05", "Pd 0.05"], "Bader_charges_e": ["C -0.39", "H +0.08"], "one_electron_levels_in_the_gap_eV": {"HSE06": ["0.09: up, filled, 62% on S, 29% on Pd, 7% on C", "0.94: down, empty, 46% on S, 34% on Pd, 14% on C, 6% on H"], "r²SCAN+rVV10 with spin–orbit coupling": ["0.22: empty"]}, "nearest_atoms": ["C -0.15 -0.11 0.31", "H 0.15 0.11 1.34", "S -1.13 1.12 -0.41", "Pd -0.66 -2.06 -0.06", "Pd 1.95 0.57 -0.13", "S 1.48 2.69 0.67", "S 1.47 -2.70 0.57", "S -2.82 -1.54 -0.70", "S 2.58 -1.57 -0.76", "Pd -3.38 0.57 -0.03", "Pd -0.65 3.32 0.13"]}, {"charge": -1, "method": "HSE06", "net_spin_μB": 0, "structure": "One C lies 0.34 Å inwards and 0.08 Å sideways from a site of S, with 1 H at 1.10 Å, 1 S at 1.80 Å and 2 Pd at 2.10 Å. One H lies 0.75 Å outwards and 0.08 Å sideways from a site of S, with 1 C at 1.10 Å.", "Bader_charges_e": ["C -0.34", "H +0.02"], "one_electron_levels_in_the_gap_eV": {"HSE06": ["0.01: filled, 67% on S, 32% on Pd", "0.12: filled, 68% on S, 30% on Pd", "0.25: filled, 54% on S, 34% on Pd, 9% on C", "0.29: filled, 56% on S, 33% on Pd, 9% on C"], "r²SCAN+rVV10 with spin–orbit coupling": ["0.08 (×2): filled", "0.15 (×2): filled", "0.25 (×2): filled"]}, "charge_correction_eV": 0.7, "nearest_atoms": ["C 0.06 -0.05 0.25", "H -0.06 0.05 1.34", "S -1.04 1.11 -0.58", "Pd -0.52 -2.03 -0.10", "Pd 2.03 0.55 -0.15", "S 1.52 2.65 0.64", "S 1.58 -2.72 0.56", "S 2.70 -1.57 -0.75", "S -2.68 -1.49 -0.69", "Pd -3.24 0.60 0.02", "Pd -0.58 3.31 0.01"]}], "lowest_neutral_shapes_of_the_search": [{"method": "r²SCAN+rVV10, roughly, in the small cell", "above_the_lowest_eV": 0.0, "net_spin_μB": 1, "structure": "One C lies 0.34 Å inwards and 0.07 Å sideways from a site of S, with 1 H at 1.10 Å, 1 S at 1.76 Å and 2 Pd at 2.07 and 2.17 Å. One H lies 0.74 Å outwards and 0.17 Å sideways from a site of S, with 1 C at 1.10 Å."}, {"method": "r²SCAN+rVV10, roughly, in the small cell", "above_the_lowest_eV": 1.1, "net_spin_μB": 1, "structure": "One C lies 0.13 Å inwards and 1.02 Å sideways from a site of S, with 1 H at 1.09 Å, 1 S at 1.70 Å and 2 Pd at 2.06 and 2.31 Å. From it, that site's other neighbours are 1 Pd at 3.39 Å. One H lies 0.92 Å outwards and 1.07 Å sideways from a site of S, with 1 C at 1.09 Å. Of the host's atoms, these have drawn together: Pd–S from 3.48 to 2.45 Å. Of the host's atoms, these have drawn apart: Pd–S from 2.31 to 3.15 Å. The sheet bends by 0.3 Å across the cell."}, {"method": "r²SCAN+rVV10, roughly, in the small cell", "above_the_lowest_eV": 1.33, "net_spin_μB": 1, "structure": "One S lies 1.43 Å inwards and 0.20 Å sideways from a site of S, with 1 H at 1.35 Å, 1 S at 2.11 Å and 2 Pd at 2.28 Å. One C lies 0.63 Å inwards and 0.15 Å sideways from a site of S, with 1 S at 1.69 Å and 2 Pd at 2.02 and 2.06 Å. One H lies 1.47 Å beyond the sheet's outer plane of atoms, leaning from its nearest atom, with 1 S at 1.35 Å. Those two sites are 3.38 Å apart. The sheet bends by 0.5 Å across the cell."}], "run_times": ["r²SCAN+rVV10 single point in our DFT code (48 atoms): 17 s on 4 vCPUs (AMD EPYC).", "r²SCAN+rVV10 rough relaxations of the search, up to eight in turn, in our DFT code, 17 runs (49 atoms): 99 to 1,646 s each on 4 vCPUs (AMD EPYC 9755).", "relaxations with a learned potential, and not DFT (49 atoms): 7 s on one shared H100.", "r²SCAN+rVV10 single point in our DFT code, 5 runs (72 to 73 atoms): 37 to 137 s each on 16 vCPUs (AMD EPYC, AMD EPYC 9755, Intel Xeon).", "r²SCAN+rVV10 relaxation in our DFT code, 7 runs (73 atoms): 106 to 372 s each on 16 vCPUs (AMD EPYC 9755, Intel Xeon 6975P-C).", "HSE06 single point in our DFT code (72 atoms): 9 s on one H200.", "HSE06 relaxation in our DFT code, 8 runs (73 atoms): 14 to 31 s each on one H100.", "HSE06 search for a lower electronic state in our DFT code, 3 runs (73 atoms): 31 to 40 s each on one H100.", "r²SCAN+rVV10 search for a lower electronic state in our DFT code, 4 runs (73 atoms): 277 to 570 s each on 16 vCPUs (AMD EPYC 9755, Intel Xeon 6975P-C).", "screened hybrid single point in our DFT code (72 atoms): 21 s on one H200.", "screened hybrid single point with a search for a lower electronic state in our DFT code, 3 runs (73 atoms): 37 to 72 s each on one H100.", "rev-vdW-DF2 single point in our DFT code (72 atoms): 27 s on 16 vCPUs (Intel Xeon).", "rev-vdW-DF2 relaxation with a search for a lower electronic state in our DFT code, 3 runs (73 atoms): 93 to 197 s each on 16 vCPUs (AMD EPYC 9755, Intel Xeon 6975P-C).", "r²SCAN+rVV10 spin–orbit single point in our DFT code (72 atoms): 13 s on one H200.", "r²SCAN+rVV10 spin–orbit single point with a search for a lower electronic state in our DFT code, 3 runs (73 atoms): 17 to 27 s each on one H100."]}